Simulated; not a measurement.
{"formula": "KNa2AuO2", "space_group": "Pnnm", "property": "phonon spectrum", "method": {"name": "harmonic phonons by finite displacements in r²SCAN", "program": "The DFT code for the forces and phonopy 4.13 for the interpolation, with our own scripts for the force constants and sums", "known_error": "In our tests of r²SCAN on insulators without moments, the highest optical frequency at Γ, without any longitudinal shift, was typically 1.3% from the measured one (91 crystals) and the entropy at 298 K 1.2% (62), with nine in ten within about 6 and 4%, but one soft polar mode was 30% too low."}, "notes": ["The force constants are from frozen waves at 8 distinct wavevectors, on a superlattice that is at least 7 Å across.", "The LO–TO splitting is from Born charges and ε∞ found by perturbation theory with r²SCAN.", "The optical frequencies at Γ are without the shift of the longitudinal modes.", "On a superlattice under 10 Å across the displacements may be off by 5% or more, since it has few of the long waves on which they rest.", "The sums over the modes are given whether or not the crystal survives to each temperature, and leave out anharmonicity and thermal expansion.", "An instability between the calculated wavevectors could be missed, as could a weak one to a uniform strain.", "The Debye temperature is that of a Debye spectrum with the same mean frequency, and can lie far from the usual one, which rests on the sound waves.", "The dispersion's lines are in the reciprocal axes of the conventional cell, and run from Γ up to the wave that doubles the primitive cell. A point with * is interpolated, which is least sure for the lowest branches, and can make a real mode imaginary. At ζ = 0 the longitudinal modes have their shift for that direction. On a superlattice under 10 Å across, a low mode with * can be off by half or more, as one was in our test of HfVGe.", "Wavevectors q are in the reciprocal axes of the conventional cell.", "The values leave out spin–orbit coupling.", "The remaining notes are on the crystal's structure and ground state.", "In our tests on compounds of Rh, Ir, Pd, Pt or Au with oxygen or a halogen, the gap in r²SCAN was typically 30 to 50% narrower than HSE06's, which may itself be too wide.", "With spin–orbit coupling a gap in r²SCAN is usually too narrow, so it needn't be nearer the real one than the gap without."], "structure": {"cell": {"a": 5.476, "b": 10.006, "c": 3.914}, "sites": [["K", "2a", 0, 0, 0], ["Na", "4g", 0.4104, 0.2304, 0], ["Au", "2c", 0, 0.5, 0], ["O", "4g", 0.249, 0.6477, 0]], "relaxed_in": "r²SCAN", "starting_structure": "a measured one from the Crystallography Open Database"}, "values": {"has_imaginary_modes": false, "highest_frequency_cm-1": 637, "optical_frequencies_at_gamma_cm-1": [54, 57, 62, 80, 102, 103, 107, 119, 120, 138, 140, 148, 154, 158, 163, 165, 173, 182, 198, 220, 253, 273, 296, 297, 318, 319, 319, 347, 348, 546, 587, 594, 612], "highest_longitudinal_frequency_at_gamma_cm-1": 637, "frequencies_at_zone_boundary_cm-1": {"q = (0, 1/2, 0)": [37, 37, 40, 40, 47, 47, 86, 86, 113, 113, 132, 132, 132, 132, 142, 142, 172, 172, 175, 175, 186, 186, 236, 236, 287, 287, 318, 318, 319, 319, 348, 348, 591, 591, 613, 613], "q = (1/2, 0, 1/2)": [42, 42, 63, 63, 77, 77, 93, 93, 102, 102, 117, 117, 145, 145, 151, 151, 168, 168, 196, 196, 243, 243, 263, 263, 273, 273, 291, 291, 324, 324, 349, 349, 555, 555, 595, 595], "q = (0, 0, 1/2)": [46, 46, 71, 71, 78, 78, 92, 92, 122, 122, 133, 133, 142, 142, 162, 162, 180, 180, 211, 211, 225, 225, 232, 232, 274, 274, 289, 289, 318, 318, 363, 363, 556, 556, 591, 591], "q = (1/2, 1/2, 1/2)": [51, 51, 63, 63, 80, 80, 81, 81, 104, 104, 119, 119, 142, 142, 149, 149, 178, 178, 189, 189, 244, 244, 262, 262, 273, 273, 291, 291, 324, 324, 349, 349, 556, 556, 594, 594], "q = (1/2, 0, 0)": [53, 53, 58, 58, 66, 66, 80, 80, 104, 104, 115, 115, 136, 136, 148, 148, 152, 152, 171, 171, 201, 201, 226, 226, 286, 286, 318, 318, 318, 318, 349, 349, 571, 571, 614, 614], "q = (1/2, 1/2, 0)": [55, 55, 60, 60, 77, 77, 77, 77, 100, 100, 117, 117, 141, 141, 141, 141, 150, 150, 169, 169, 207, 207, 224, 224, 287, 287, 316, 316, 318, 318, 349, 349, 571, 571, 610, 610], "q = (0, 1/2, 1/2)": [55, 55, 71, 71, 76, 76, 85, 85, 120, 120, 133, 133, 139, 139, 165, 165, 186, 186, 206, 206, 221, 221, 235, 235, 274, 274, 289, 289, 322, 322, 360, 360, 555, 555, 591, 591]}, "dispersion_cm-1": {"(ζ, 0, 0)": {"ζ = 0": [0, 0, 0, 54, 62, 65, 80, 102, 103, 107, 119, 120, 138, 142, 154, 158, 163, 165, 166, 173, 182, 206, 220, 253, 273, 297, 318, 319, 319, 322, 347, 348, 546, 594, 612, 637], "ζ = 1/4*": [34, 40, 47, 59, 63, 63, 73, 94, 102, 113, 121, 125, 127, 129, 145, 148, 155, 162, 176, 179, 202, 204, 207, 244, 273, 294, 318, 318, 319, 322, 348, 349, 554, 587, 609, 630], "ζ = 1/2": [53, 53, 58, 58, 66, 66, 80, 80, 104, 104, 115, 115, 136, 136, 148, 148, 152, 152, 171, 171, 201, 201, 226, 226, 286, 286, 318, 318, 318, 318, 349, 349, 571, 571, 614, 614]}, "(0, ζ, 0)": {"ζ = 0": [0, 0, 0, 57, 62, 65, 80, 102, 103, 119, 120, 120, 139, 140, 148, 154, 158, 165, 173, 177, 182, 198, 220, 254, 273, 296, 318, 318, 319, 319, 347, 348, 587, 594, 612, 615], "ζ = 1/4*": [19, 23, 23, 54, 54, 60, 81, 96, 107, 118, 122, 125, 138, 140, 144, 145, 166, 168, 174, 179, 180, 194, 225, 247, 278, 293, 318, 318, 319, 319, 347, 348, 588, 593, 612, 614], "ζ = 1/2": [37, 37, 40, 40, 47, 47, 86, 86, 113, 113, 132, 132, 132, 132, 142, 142, 172, 172, 175, 175, 186, 186, 236, 236, 287, 287, 318, 318, 319, 319, 348, 348, 591, 591, 613, 613]}, "(0, 0, ζ)": {"ζ = 0": [0, 0, 0, 54, 57, 62, 80, 102, 103, 107, 119, 138, 138, 140, 148, 154, 159, 163, 165, 173, 182, 198, 220, 253, 273, 296, 297, 318, 319, 319, 348, 394, 546, 587, 594, 612], "ζ = 1/4*": [41, 45, 51, 59, 62, 70, 82, 99, 108, 124, 133, 138, 143, 152, 154, 160, 163, 170, 193, 194, 200, 205, 223, 244, 269, 289, 291, 293, 318, 326, 350, 386, 547, 573, 593, 598], "ζ = 1/2": [46, 46, 71, 71, 78, 78, 92, 92, 122, 122, 133, 133, 142, 142, 162, 162, 180, 180, 211, 211, 225, 225, 232, 232, 274, 274, 289, 289, 318, 318, 363, 363, 556, 556, 591, 591]}}, "density_of_states": {"bin_width_cm-1": 40, "percent_of_modes": [1, 16, 11, 16, 12, 8, 6, 9, 9, 1, 0, 0, 0, 2, 6, 2]}, "mean_frequency_cm-1": 223, "mean_frequency_by_element_cm-1": {"K": 126, "Na": 200, "Au": 94, "O": 360}, "debye_temperature_of_the_mean_frequency_K": 428, "widest_gap_cm-1": 152, "branch_groups": [{"branches": 30, "range_cm-1": [0, 328], "kinetic_energy_percent": {"Na": 38, "O": 22, "K": 20, "Au": 19}}, {"branches": 2, "range_cm-1": [347, 394], "kinetic_energy_percent": {"O": 79, "Na": 20}}, {"branches": 4, "range_cm-1": [546, 637], "kinetic_energy_percent": {"O": 94}}], "zero_point_energy_meV_per_atom": 41.5, "vibrational_free_energy_meV_per_atom": {"50 K": 41, "100 K": 37, "200 K": 19, "298 K": -8, "600 K": -132, "1000 K": -355}, "vibrational_entropy_J_per_K_mol_atoms": {"50 K": 3.9, "100 K": 10.8, "200 K": 22.4, "298 K": 30.8, "600 K": 47.1, "1000 K": 59.5}, "isochoric_heat_capacity_J_per_K_mol_atoms": {"50 K": 6.8, "100 K": 13.5, "200 K": 19.7, "298 K": 22.0, "600 K": 24.1, "1000 K": 24.6}, "isochoric_specific_heat_at_298_K_J_per_g_K": 0.421, "mean_on_site_force_constant_N_per_m": {"K": 42, "Na": 63, "Au": 210, "O": 148}, "rms_displacement_along_one_axis_at_298_K_Å": {"K": 0.142, "Na": 0.134, "Au": 0.105, "O": 0.119}, "rms_displacement_along_one_axis_at_0_K_Å": {"K": 0.063, "Na": 0.068, "Au": 0.036, "O": 0.064}, "rms_displacement_by_axis_at_298_K_Å": {"K": {"a": 0.13, "b": 0.171, "c": 0.119}, "Na": {"a": 0.138, "b": 0.144, "c": 0.118}, "Au": {"a": 0.098, "b": 0.115, "c": 0.101}, "O": {"a": 0.117, "b": 0.13, "c": 0.111}}}, "ground_state": {"method": "r²SCAN", "program": "dft", "energy_above_hull_meV_per_atom": 0, "magnetic_order": "none"}, "notes_on_the_results": {"notes": ["The zone's boundary is listed only where a wave doubles the cell. The softest mode there has 66% of its kinetic energy on Au, 13% on Na, 10% on K and 10% on O, and moves the atoms mostly along c."]}, "run_times": {"this_property": ["r²SCAN single point, 17 runs (12 atoms, 96 k-points): 17 to 26 s each on 4 vCPUs (AMD EPYC), summing to 6.3 min.", "r²SCAN single point, 39 runs (24 atoms, 48 k-points): 13 to 19 s each on 16 vCPUs (AMD EPYC), summing to 9.9 min.", "r²SCAN DFPT permittivity and Born charges with their ground state (12 atoms, 105 k-points, further k-points of its own for the field's response): 19 s on 16 vCPUs (AMD EPYC).", "phonopy, phonon spectrum and thermal properties from given force constants (12 atoms): 2 s on 4 vCPUs (AMD EPYC).", "phonopy, phonon density of states from given force constants (12 atoms): 2 s on 4 vCPUs (AMD EPYC).", "phonopy, phonon dispersion from given force constants (12 atoms): 2 s on 4 vCPUs (AMD EPYC).", "Together these used 3.2 vCPU-hours."]}}